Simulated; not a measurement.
{"material": "I4/mmm In(101) on F-43m AlSb(111)B", "family": "metals on semiconductors and insulators", "design": {"substrate": "AlSb", "film": "In", "fit": 1}, "method": "One abrupt interface between two stoichiometric slabs in vacuum, at 0 K, with the film strained to the substrate. Indices are on the axes of each space group's standard setting. Each crystal was relaxed beforehand in r²SCAN+rVV10 in VASP. The learned potential PET-MAD ranked its faces and endings, and with D3 chose the arrangement, and but for magnetic metals and some other magnets set the film's thinning and inner displacements and each slab's far face, which DFT holds as they are. r²SCAN+rVV10 in our DFT code (PAW, 480 eV, dipole correction) relaxed up to 6 Å on each side of the interface, and the same atoms of each slab alone, for up to three pairs of endings. The values are those of the pair with the highest work of separation less the cost of its two cuts, which is the potential's less what the bare slabs gain in DFT. Band edges are those of the unstrained bulk crystals in HSE06, plus any spin–orbit shift from r²SCAN in VASP, lined up by the atoms' potentials in each slab's middle, and followed to the interface along any field there.", "check_against_measurements": {"summary": "The barriers were compared with published measurements on 249 pairs, whatever face was measured and with a pair's two barriers related by its measured gap, and were 0.45 eV off for electrons and 0.53 for holes (root mean square), with the largest misses on wide gaps. Their differences between two substrates under one metal beat predicting none, though for electrons only narrowly without the gaps of over 5 eV, but those between two metals on one substrate didn't: they were 0.44 eV off against 0.38, though 70% of those measured at 0.2 eV or more had the right sign. The works were compared with those of 62 pairs, mostly from liquid drops on ceramics or glass and then raised by 28% (the median by which the solid metals' calculated surface energies exceed their liquids' measured surface tensions), and were 0.76 J/m² too high on average, most of all on nitrides, SiC and diamond, and their differences were worse than predicting none (1.04 against 0.54 J/m²). The dipole is unchecked. Where two metals' barriers were calculated to differ by 0.65 eV or more, the measured difference was typically a third of that, so a ranking of metals is the calculation's, and may not hold in real contacts. The 25 electron barriers that were calculated at 0.6 eV or less, with 1.5 eV or more for holes, were 0.5 eV too low on average. About a fifth of the library was added after this comparison: most of its magnets, ordered alloys and semimetals, every crystal of over 24 atoms, and those with Pr, Nd or a noble gas. Eleven electron barriers with those metals, seven of them Cr's, were then 0.77 eV off, or 0.43 without Cr on BN, which was 2.2 eV too low. Three more were stopped unfinished.", "properties": {"electron barrier": {"bar": "missed, with an error in a change of substrate of 0.63 eV, against a bar of 0.40 and 1.31 for predicting no change", "least_change_taken_as_resolved": "0.65 eV"}, "hole barrier": {"bar": "missed, with an error in a change of substrate of 0.80 eV, against a bar of 0.40 and 1.71 for predicting no change", "least_change_taken_as_resolved": "0.8 eV"}}, "failed": {"a barrier's change between two metals on one substrate": "an error of 0.44 eV, against a bar of 0.40 and 0.38 for predicting no change", "work of separation": "an error in a change of 1.04 J/m², against a bar of 0.45 and 0.54 for predicting no change"}}, "warnings": ["Nothing tests how far the two crystals would react in time, or whether this interface could be grown. Other faces, endings or oxygen contents can give very different values."], "caution": "Some of these results are doubtful; see the notes after them.", "substrate": {"formula": "AlSb", "space_group": "F-43m", "face": "(111)B", "cells_in_the_ending": 4, "outer_planes_before_relaxing": "Al, Sb₄ at 2.7 Å", "on_the_relaxed_bare_face": "each element's outermost atom lies at a depth of 0.0 Å for Al and 0.8 Å for Sb", "hse06_gap_eV": 1.55, "r2scan_rvv10_gap_without_spin_orbit_coupling_eV": 1.45, "spin_orbit_coupling_included": true, "bare_ionisation_energy_eV": 4.82, "bare_electron_affinity_eV": 3.27}, "film": {"formula": "In", "space_group": "I4/mmm", "face": "(101)", "cells_in_the_ending": 1, "outer_planes_before_relaxing": "In, In at 2.7 Å", "note": "The lattice lengths are the unstrained crystal's, and the bare levels the strained film's.", "bare_work_function_eV": 4.0}, "fit": "7 cells of In(101) on 4 of AlSb(111)B, with [12-1] along [10-1], in 65.8 Å² and 91 atoms; the film is strained by −0.4% and −1.0% in the plane and +1.3% along its normal", "values": {"electron_barrier_eV": 1.12, "hole_barrier_eV": 0.43, "work_of_separation_J_per_m2": 0.98, "shortest_distance_across_A": 2.78, "interface_dipole_eV": -0.39}, "standard_errors": {}, "definitions": {"electron_barrier_eV": "The substrate's conduction edge less the Fermi level.", "hole_barrier_eV": "The Fermi level less the substrate's valence edge.", "work_of_separation_J_per_m2": "The energy to part the interface into two relaxed slabs, with the film still strained.", "shortest_distance_across_A": "The shortest distance between an atom of the substrate and one of the film.", "interface_dipole_eV": "How far joining raises the film's levels against the substrate's, from where a common vacuum level puts them."}, "search": ["the learned potential PET-MAD, with D3's dispersion, relaxed 32 placings of 2 pairs of endings, and has a work of separation of 0.94 J/m² for this one", "AlSb(111)B is made neutral by a partly filled outer plane, and ends, before relaxing and in 4 cells of its face, in Al, Sb₄ at 2.7 Å"], "other_endings": ["in the same DFT with AlSb ending in Sb₃, Al₄ at 0.9 Å, which ranks 0.23 J/m² behind: electron barrier 1.22 eV, hole barrier 0.34 eV, dipole −1.25 eV and work of separation 0.88 J/m², with a bare ionisation energy of 5.58 eV for AlSb and In–Al nearest across (its joined cell's furthest atom, of In, moved 3.29 Å; less sure, for states deep in a bare slab's gap, a rearranged joined cell and the start of a reaction or of mixing)"], "bonding": "shortest distance across 2.78 Å (In–Al, the film's atom first); contacts within 1.17 times their covalent radii and 0.7 Å of both atoms' shortest: In–Al 4.6 per nm² at 2.78–2.83 Å, In–Sb 4.6 per nm² at 2.86–3.06 Å", "structure": {"cell_A": [[8.719, 0.0, 0.0], [4.359, 7.551, 0.0], [0.0, 0.0, 50.4]], "symbols": "Al Al Al Sb Sb Sb Sb Al Al Al Al Sb Sb Sb Sb Al Al Al Al Sb Sb Sb Sb Al Al Al Al Sb Sb Sb Sb Al Al Al Al Sb Sb Sb Sb Al Al Al Al Sb Sb Sb Sb Al Al Al Al Sb Sb Sb Sb Al In In In In In In In In In In In In In In In In In In In In In In In In In In In In In In In In In In In", "substrate_atoms": 56, "positions_from_the_learned_potential_A": [[10.74, 6.19, 7.44], [8.72, 2.7, 7.44], [6.7, 6.19, 7.43], [4.36, 7.54, 7.53], [2.45, 3.62, 7.39], [4.37, 0.29, 7.39], [6.29, 3.62, 7.39], [0.01, 0.01, 10.23], [2.19, 3.78, 10.08], [4.37, 0.0, 10.08], [6.55, 3.78, 10.08], [2.21, 1.27, 11.04], [4.37, 5.02, 11.04], [6.53, 1.27, 11.04], [8.73, 5.04, 11.02], [2.18, 1.26, 13.7], [4.36, 5.03, 13.7], [6.54, 1.26, 13.7], [8.72, 5.03, 13.7], [4.36, 2.52, 14.59], [6.54, 6.29, 14.59], [8.72, 2.52, 14.59], [10.9, 6.29, 14.59], [4.36, 2.52, 17.26], [6.54, 6.29, 17.26], [8.72, 2.52, 17.26], [10.9, 6.29, 17.26], [6.54, 3.78, 18.15], [8.72, 7.55, 18.15], [10.9, 3.78, 18.15], [0.0, 0.0, 18.15], [6.54, 3.78, 20.82], [8.72, 7.55, 20.82], [10.9, 3.78, 20.82], [0.0, 0.0, 20.82], [8.72, 5.03, 21.71], [6.54, 1.26, 21.71], [4.36, 5.03, 21.71], [2.18, 1.26, 21.71], [8.72, 5.03, 24.38], [6.54, 1.26, 24.38], [4.36, 5.03, 24.38], [2.18, 1.26, 24.38], [10.89, 6.3, 25.27], [8.72, 2.51, 25.24], [6.54, 6.29, 25.27], [4.36, 2.51, 25.26], [10.86, 6.31, 27.95], [8.72, 2.47, 27.89], [6.56, 6.31, 27.94], [4.34, 2.5, 27.93], [4.35, 7.52, 28.88], [10.87, 3.78, 28.77], [4.34, 0.03, 28.94], [6.54, 3.76, 28.76], [6.75, 3.37, 31.4], [2.53, 2.22, 43.01], [4.41, 2.56, 40.28], [3.18, 3.99, 37.62], [2.37, 2.15, 34.92], [2.87, 0.29, 31.65], [5.02, 4.38, 43.01], [6.9, 4.72, 40.28], [5.67, 6.15, 37.62], [4.97, 4.5, 35.0], [4.56, 2.48, 32.78], [8.14, 3.3, 43.01], [10.02, 3.64, 40.28], [8.78, 5.07, 37.62], [8.06, 3.15, 34.94], [8.83, 1.48, 31.56], [7.52, 6.53, 43.01], [9.39, 6.88, 40.28], [3.8, 0.75, 37.62], [7.39, 6.63, 35.03], [8.39, 5.18, 32.62], [10.63, 5.46, 43.01], [3.79, 5.8, 40.28], [11.27, 7.23, 37.62], [10.6, 5.37, 34.92], [10.94, 3.96, 31.64], [5.65, 1.14, 43.01], [7.52, 1.48, 40.28], [6.29, 2.91, 37.62], [5.8, 0.93, 35.02], [10.5, 7.39, 31.7], [0.04, 0.06, 43.01], [1.92, 0.4, 40.28], [9.41, 1.83, 37.62], [4.37, 7.53, 34.32], [4.83, 5.7, 31.66]], "relaxed_positions_A": [[10.74, 6.19, 7.44], [8.72, 2.7, 7.44], [6.7, 6.19, 7.43], [4.36, 7.54, 7.53], [2.45, 3.62, 7.39], [4.37, 0.29, 7.39], [6.29, 3.62, 7.39], [0.01, 0.01, 10.23], [2.19, 3.78, 10.08], [4.37, 0.0, 10.08], [6.55, 3.78, 10.08], [2.21, 1.27, 11.04], [4.37, 5.02, 11.04], [6.53, 1.27, 11.04], [8.73, 5.04, 11.02], [2.18, 1.26, 13.7], [4.36, 5.03, 13.7], [6.54, 1.26, 13.7], [8.72, 5.03, 13.7], [4.36, 2.52, 14.59], [6.54, 6.29, 14.59], [8.72, 2.52, 14.59], [10.9, 6.29, 14.59], [4.36, 2.52, 17.26], [6.54, 6.29, 17.26], [8.72, 2.52, 17.26], [10.9, 6.29, 17.26], [6.54, 3.78, 18.15], [8.72, 7.55, 18.15], [10.9, 3.78, 18.15], [0.0, 0.0, 18.15], [6.54, 3.78, 20.82], [8.72, 7.55, 20.82], [10.9, 3.78, 20.82], [0.0, 0.0, 20.82], [8.72, 5.03, 21.71], [6.54, 1.26, 21.71], [4.36, 5.03, 21.71], [2.18, 1.26, 21.71], [8.72, 5.03, 24.38], [6.54, 1.26, 24.38], [4.36, 5.03, 24.38], [2.18, 1.26, 24.38], [10.9, 6.3, 25.27], [8.72, 2.51, 25.23], [6.54, 6.29, 25.28], [4.36, 2.52, 25.26], [10.88, 6.33, 27.94], [8.72, 2.47, 27.88], [6.57, 6.28, 27.95], [4.36, 2.51, 27.92], [4.38, 7.53, 28.89], [10.89, 3.79, 28.74], [4.34, 0.04, 28.92], [6.56, 3.74, 28.84], [6.81, 3.31, 31.51], [2.58, 2.32, 43.05], [4.45, 2.66, 40.33], [3.22, 4.09, 37.66], [2.21, 2.16, 34.95], [3.0, 0.24, 31.67], [5.07, 4.48, 43.05], [6.94, 4.82, 40.33], [5.71, 6.25, 37.66], [4.93, 4.54, 35.07], [4.53, 2.51, 32.88], [8.18, 3.4, 43.05], [10.06, 3.74, 40.33], [8.83, 5.17, 37.66], [7.86, 3.18, 34.93], [8.92, 1.42, 31.58], [7.56, 6.64, 43.05], [9.43, 6.98, 40.33], [3.84, 0.85, 37.66], [7.36, 6.61, 35.08], [8.52, 5.2, 32.65], [10.67, 5.56, 43.05], [3.83, 5.9, 40.33], [11.32, 7.33, 37.66], [10.56, 5.33, 35.01], [10.93, 3.85, 31.6], [5.69, 1.24, 43.05], [7.57, 1.58, 40.33], [6.33, 3.01, 37.66], [5.71, 0.88, 35.14], [10.52, 7.55, 31.78], [0.08, 0.16, 43.05], [1.96, 0.5, 40.33], [9.45, 1.93, 37.66], [4.27, 7.51, 34.36], [4.84, 5.66, 31.72]], "largest_force_eV_per_A": 0.041}, "notes_on_the_results": {"known_limit": "Against measurements of liquid metals on crystals with a gap, this method's works of separation did worse than predicting no change. They are those of ideal, clean faces, and can be many times the measured ones, above all on diamond, SiC and nitrides. Our DFT code often warns that a k-mesh, which is shifted off Γ, lacks the crystal's symmetry. For 107 bulk crystals with that warning, the HSE06 gaps were within 0.1 eV of VASP's. Its effect on the slabs is untested. ", "warnings": ["Alone, the slab of AlSb has states deep in its gap, as a face that isn't fully reconstructed does. Its bare levels, the dipole and the work may therefore be far from a real surface's, and so may the line-up where the crystals hardly bond.", "The joined cell has rearranged, moving an atom of In in In by 1.7 Å, and another search could end elsewhere.", "Alone, the slab of AlSb has rearranged, moving an atom of Al by 3.0 Å. Its bare levels are that slab's, and the work is measured against it.", "The calculated cell of In differs in shape from its measured one by over 5%, so the fit and the strains may not be the real crystal's."]}, "run_times": ["structure search with the learned potential PET-MAD and D3 (91 atoms): 215 s on 16 vCPUs (AMD EPYC).", "r²SCAN+rVV10 potentials and edges of a bulk crystal in our DFT code (2 atoms): 8 s on 16 vCPUs (AMD EPYC).", "HSE06 band edges of a bulk crystal in our DFT code (2 atoms): 15 s on 16 vCPUs (AMD EPYC).", "r²SCAN+rVV10 relaxation of a slab in our DFT code, 5 runs (35 to 91 atoms): 33 to 512 s each on 16 vCPUs (AMD EPYC, Intel Xeon).", "r²SCAN+rVV10 single point of a slab in our DFT code, 5 runs (35 to 91 atoms): 14 to 150 s each on 16 vCPUs (AMD EPYC)."]}